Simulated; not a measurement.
{"formula": "RbSc(SeO3)2", "space_group": "P6_3mc", "property": "an insulator's quasiparticle gap, with spin–orbit coupling", "method": {"name": "G₀W₀ with spin–orbit coupling, starting from the crystal as relaxed in r²SCAN", "program": "dft", "run_in": "G₀W₀ with spin–orbit coupling", "as_run": ["G₀W₀ from r²SCAN, by the DFT code, on the structure that r²SCAN relaxed in the DFT code, with the screening's full dependence on frequency and without phonons. Each band edge is then moved as spin–orbit coupling moves it in r²SCAN."], "by_quantity": ["band gap, least direct gap: G₀W₀ from r²SCAN, plus r²SCAN's shift by spin–orbit coupling"], "in_general": "One step of many-body perturbation theory corrects the band edges, usually r²SCAN's. With elements beyond Ni, each then moves as spin–orbit coupling moves it in r²SCAN. Excitons and phonons are left out. On 23 heavy-atom crystals it missed measured gaps by 0.2 eV on average and 0.9 at worst, mostly too wide. Beyond those, CsF's was 0.8 too narrow. Copper's filled d levels make gaps about 1 eV too narrow, probably partly because our basis is incomplete. The DFT code calculates the quasiparticle levels, and r²SCAN's with and without the coupling. Our own scripts extrapolate the first in plane waves and k-points, interpolate them onto the crystal's denser bands, and add the coupling's effect.", "caveats": ["No parameter was fitted to measurement, but r²SCAN is G₀W₀'s usual start here because it came nearest to measured gaps in tests, which may have included this crystal."]}, "notes": ["G₀W₀ from r²SCAN, by the DFT code, on the structure that r²SCAN relaxed in the DFT code, with the screening's full dependence on frequency and without phonons. Each band edge is then moved as spin–orbit coupling moves it in r²SCAN."], "caution": "Some of these results are doubtful; see the notes after them.", "structure": {"cell": {"a": 5.622, "c": 12.263}, "sites": [["Rb", "2b", "1/3", "2/3", 0], ["Sc", "2b", "1/3", "2/3", 0.3092], ["Se", "2a", 0, 0, 0.3441], ["Se", "2b", "1/3", "2/3", 0.6527], ["O", "6c", 0.1559, 0.8441, 0.4084], ["O", "6c", 0.4904, 0.5096, 0.7119]], "relaxed_in": "r²SCAN", "starting_structure": "a measured one from the Crystallography Open Database"}, "values": {"band_gap_by_G₀W₀_plus_r²SCAN's_shift_by_spin–orbit_coupling_in_eV": 7.34, "least_direct_gap_by_G₀W₀_plus_r²SCAN's_shift_by_spin–orbit_coupling_in_eV": 7.37, "excess_of_the_least_direct_gap_over_the_band_gap_by_G₀W₀_plus_r²SCAN's_shift_by_spin–orbit_coupling_in_eV": 0.04}, "notes_on_the_results": {"notes": ["Band gap in G₀W₀, with spin–orbit coupling: 7.34 eV, indirect, from a point near k = (0.08, 0.08, 0) to M. The least direct gap is 7.37 eV, at Γ. Other k-points, in another valley or along a flat band, lie so near an edge in energy that whether the gap is direct is too close to tell. Taken at face value, the conduction band is 0.02 eV higher at Γ than at M. Here k is in the reciprocal axes of the conventional cell. Without the coupling the band gap is 7.34 eV. The steps and the error that follow are of that gap.", "In r²SCAN, G₀W₀'s two edge states lie 4.77 eV apart. With bare exact exchange in place of r²SCAN's exchange and correlation they would lie 15.5 eV apart, so screening takes back 8.2 eV. The quasiparticles' weights Z are 0.78 at the top and 0.79 at the bottom.", "Convergence: 18 k-points, with the screening and the empty bands cut off at 100 eV, give an unconverged 7.12 eV. Extrapolating the mesh, from 9 and 18 points, changes that by −0.01 eV. Extrapolating the basis, by runs with harder PAW files and cutoffs of up to 260 eV on a coarser mesh, and by a remainder that is fitted to higher cutoffs in small cells, changes it by +0.23 eV. An edge lies between the mesh's points, where the correction is interpolated. The numerical error is about ±0.08 eV, mostly from the basis."], "on_the_method": {"caveats": ["An edge lies between the mesh's points, where the correction is interpolated. The numerical error is about ±0.08 eV, mostly from the basis."], "uncertainty_of_the_calculation": {"band gap": "0.08 eV"}}}, "run_times": {"this_calculation": ["G₀W₀@r²SCAN quasiparticle energies with their ground state, 3 runs (20 atoms): from 24 s (4 k-points, 850 bands, 100 eV screening cutoff) to 65 s (9 k-points, 850 bands, 100 eV screening cutoff) on 4 vCPUs (Intel Xeon), summing to 2.3 min.", "G₀W₀@r²SCAN quasiparticle energies with their ground state, 3 runs (20 atoms): from 48 s (18 k-points, 850 bands, 100 eV screening cutoff) to 1.7 min (4 k-points, 3,283 bands, 260 eV screening cutoff) on 16 vCPUs, summing to 3.5 min.", "r²SCAN single point with band energies, 2 runs (20 atoms, 32 k-points): 11 s (bands at 1 k-point) and 17 s (bands at 4 k-points) on 4 vCPUs (Intel Xeon).", "r²SCAN+SOC single point with band energies (20 atoms, 32 k-points, with a search for the band edges over many further k-points): 53 s on 16 vCPUs (Intel Xeon).", "Together these used 80 vCPU-minutes."]}}